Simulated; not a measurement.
{"formula": "AuAsP2O8", "space_group": "C2/m", "property": "elastic stiffness", "method": {"name": "r²SCAN, from the stresses under small strains with the atoms relaxed, at 0 K", "program": "dft", "known_error": "In our tests of r²SCAN on semiconductors and insulators without moments, the bulk modulus was typically 6% from the measured one (167 crystals), and the shear modulus 4%, mostly too high (57)."}, "notes": ["The values leave out spin–orbit coupling.", "The remaining notes are on the crystal's structure and ground state.", "In our tests on compounds of Rh, Ir, Pd, Pt or Au with oxygen or a halogen, the gap in r²SCAN was typically 30 to 50% narrower than HSE06's, which may itself be too wide.", "With spin–orbit coupling a gap in r²SCAN is usually too narrow, so it needn't be nearer the real one than the gap without."], "caution": "Some of these results are doubtful; see the notes after them.", "values": {"bulk_modulus_GPa": null, "shear_modulus_GPa": null, "young_modulus_GPa": null, "poisson_ratio": null, "elastically_stable": null, "elastic_constants_GPa": null, "density_g_per_cm3": 4.67}, "structure": {"cell": {"a": 7.888, "b": 5.004, "c": 8.444, "beta": 99.98}, "sites": [["Au", "2a", 0, 0, 0], ["As", "2c", 0, 0, 0.5], ["P", "4i", 0.3206, 0, 0.3192], ["O", "4i", 0.2163, 0, 0.4584], ["O", "4i", 0.2267, 0, 0.1517], ["O", "8j", 0.0585, 0.2512, 0.6552]], "relaxed_in": "r²SCAN", "starting_structure": "a calculated one from the Alexandria database"}, "ground_state": {"method": "r²SCAN", "program": "dft", "energy_above_hull_meV_per_atom": 49, "magnetic_order": "none"}, "notes_on_the_results": {"notes": ["A strain of about 1% moves atoms by up to 0.28 Å, and that cell ends about 6 meV per atom below the relaxed crystal. So the crystal is unstable, or only a small barrier keeps it from a lower structure, and there are no reliable elastic constants. Atoms of the site O3, counting that element's sites in the structure's order, move furthest, one of them roughly along [1−11], under the strain ε₅ = −1.5%, ε₆ = +1.5% (x along a and y in the plane of a and b).", "A linear fit to the stresses all the same gives, in GPa, C₁₁ = 121, C₁₂ = 67.4, C₁₃ = 53.2, C₂₂ = 178, C₂₃ = 25.4, C₃₃ = 94.9, C₄₄ = −22.3, C₅₅ = 65.3, C₆₆ = −84.1, C₁₅ = 48.4, C₂₅ = −0.3, C₃₅ = 62.3, C₄₆ = −81.8 (atoms relaxed under strains of about 1%, x along a and y in the plane of a and b). By those the crystal would be mechanically unstable, but such a fit can't show that it is. These numbers may be far off, and don't count as results.", "That fit includes the lower structure's stress, so its numbers aren't this crystal's."]}, "run_times": {"this_property": ["r²SCAN relaxation in a fixed cell for the elastic constants, 8 runs (12 atoms, 108 k-points): from 12 s (6 steps) to 20 s (8 steps) on 16 vCPUs (AMD EPYC), summing to 2.1 min."]}}